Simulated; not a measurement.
{"reaction": "PHCl2 → PCl2 + H", "what": "Loss of H from dichlorophosphine as a radical, in the gas", "about": "Each species is calculated as one uncharged molecule in vacuum, in its lowest form found, whatever its form in a real solid, liquid or vapour. Molecules are chosen to fill series, and some have never been made.", "series": ["Loss of H from MHCl2 as a radical, in the gas", "Loss of X from PCl2X as a radical, in the gas", "Loss of H from PHZ2 as a radical, in the gas"], "method": {"program": "The DFT code, in Gaussian basis sets, with all electrons and scalar relativity (X2C).", "structures": "Shapes, conformers and spins were searched with the learned potential OrbMol-v2. The lowest few of each spin were then relaxed in PBE0-D3(BJ), which also gave the harmonic vibrations. That used x2c-TZVPPall on C and H, and the energies' basis on other atoms.", "energies": "Single points on those structures, each with a search for lower electronic states, in x2c-TZVPPall (quadruple zeta from K on) with added diffuse functions, and with no counterpoise correction. Open shells are unrestricted, and so is a singlet where that lowers it. Each species has the spin that is lowest in ωB97M-V, which is the main method. ωB97M(2) is a double hybrid.", "CCSD(T)": "On restricted Hartree–Fock orbitals, in x2c-TZVPPall, plus MP2's change on going to x2c-QZVPPall with added diffuse functions. Hf to Hg instead have cc-pwCVTZ-PP and cc-pwCVQZ-PP, with core potentials. The valence is correlated, with any shells just under it, and the rest is frozen. It isn't extrapolated to a complete basis.", "thermal_terms": "An ideal gas at 1 bar, of rigid rotors with PBE0-D3(BJ)'s unscaled harmonic vibrations. The entropy of modes under about 100 cm⁻¹ is damped by Grimme's formula. Only one conformer counts, so entropies and free energies of floppy molecules are rough. All the methods share these terms, and the spin–orbit shift.", "charges_and_bond_orders": "Intrinsic charges and spin populations come from the DFT code's own form of intrinsic atomic orbitals, and bond orders are Wiberg–Mayer indices in similar orbitals.", "spin_orbit_coupling": "Only degenerate radicals' first-order lowering is counted, from their PBE0 orbitals, or for a free atom from the DFT code's built-in PBE atom."}, "check_against_measurements": "On 36 measured main-group bond enthalpies (nearly all to H, halogens or alkyls, and none of them to Ga or In), ωB97M-V is off by a mean of 10 kJ/mol (3.1%), and passes the marks that were set beforehand. Its changes between like molecules are 18% off, and 40 of the 40 clear ones have the right sign. The other methods' mean errors are PBE0-D3(BJ) 4.7% on 39, r²SCAN-D4 5.4% on 39, ωB97M(2) 3.3%, CCSD(T) 3.3% on 38. Cases that the two ωB97M functionals were probably fitted to don't count for those.", "check_of_the_search": "Of 139 random reactions that were searched again, with 2.5 times the effort and other random starts, 0 of 263 species and 2 of 32 saddles came out over 4 kJ/mol lower. The largest fall in a barrier was 41 kJ/mol (13%). The reaction enthalpies moved by a mean of 0.1 kJ/mol (0.04%). That leaves out 1 whose repeat hadn't ended.", "products_less_reactants": {"enthalpy_at_298_K_kJ_per_mol": {"ωB97M-V": 304.2, "PBE0-D3(BJ)": 288.3, "r²SCAN-D4": 287.1, "ωB97M(2)": 304.3, "CCSD(T)": 303.1}, "agreement": "The 5 values agree on its sign. They span 17 kJ/mol, or 6% of ωB97M-V's.", "its_parts_kJ_per_mol": {"ωB97M-V electronic energy": 322.9, "spin–orbit shift": 0.0, "PBE0-D3(BJ) zero-point energy": -24.4, "heating to 298 K": 5.8}, "PBE0-D3(BJ)_entropy_at_298_K_J_per_mol_K": 112, "ωB97M-V_Gibbs_energy_at_1_bar_kJ_per_mol": {"298 K": 271, "500 K": 247, "700 K": 223}, "D3(BJ)_dispersion's_part_of_PBE0's_value_kJ_per_mol": 1.6}, "the_broken_bond_in_PBE0-D3(BJ)": {"ligand": "H", "distances_Å": {"P–H": 1.421}, "bond_order": 0.95, "relaxed_force_constant_N_per_m": 324, "ligand's_intrinsic_charge_e": 0.01, "ligand's_Bader_charge_e": -0.5, "electronic_energy_to_part_the_unrelaxed_fragments_kJ_per_mol": 307, "their_relaxation_afterwards_kJ_per_mol": {"the rest": -1, "the ligand": 0}}, "ceilings_on_the_rate": {"method": "A rough ceiling, as no path was searched: the equilibrium constant, times the rate at which the two products would rejoin if every collision of hard spheres 5 Å across did so, and at most kT/h. A barrier to rejoining, a change of spin or the need to line up makes the real rate lower, perhaps by powers of ten. It's the forward rate alone, in the high-pressure limit, so a small molecule at a reactor's pressure can be far slower, and a surface far faster. The rates aren't checked against measurements, and an error of 10 kJ/mol changes one 8-fold at 300 °C. The methods share their entropies, whose error can be tenfold too, and isn't in the spread.", "200 °C": {"log10_of_the_rate_per_s": {"ωB97M-V": -17.1, "PBE0-D3(BJ)": -15.3, "r²SCAN-D4": -15.2, "ωB97M(2)": -17.1, "CCSD(T)": -17.0}, "spread_across_methods_in_powers_of_ten": 1.9, "in_ωB97M-V": {"set_by": "the products' parting", "ΔH_kJ_per_mol": 307, "log10_of_the_prefactor_of_exp(−ΔH/RT)_per_s": 16.8}}, "300 °C": {"log10_of_the_rate_per_s": {"ωB97M-V": -11.2, "PBE0-D3(BJ)": -9.8, "r²SCAN-D4": -9.7, "ωB97M(2)": -11.2, "CCSD(T)": -11.1}, "spread_across_methods_in_powers_of_ten": 1.6, "in_ωB97M-V": {"set_by": "the products' parting", "ΔH_kJ_per_mol": 307, "log10_of_the_prefactor_of_exp(−ΔH/RT)_per_s": 16.8}}, "400 °C": {"log10_of_the_rate_per_s": {"ωB97M-V": -7.1, "PBE0-D3(BJ)": -5.8, "r²SCAN-D4": -5.7, "ωB97M(2)": -7.1, "CCSD(T)": -7.0}, "spread_across_methods_in_powers_of_ten": 1.3, "in_ωB97M-V": {"set_by": "the products' parting", "ΔH_kJ_per_mol": 308, "log10_of_the_prefactor_of_exp(−ΔH/RT)_per_s": 16.8}}}, "species": [{"species": "PHCl2", "name": "dichlorophosphine", "formula": "HCl2P", "spin": "singlet", "starts_relaxed": {"by the learned potential": 16, "by DFT, until clearly higher": 3}, "in_PBE0-D3(BJ)": {"bonds_to_the_centre": [{"ligand": "H", "count": 1, "distances_Å": {"P–H": 1.421}, "bond_order": 0.95, "relaxed_force_constant_N_per_m": 324, "ligand's_intrinsic_charge_e": 0.01}, {"ligand": "Cl", "count": 2, "distances_Å": {"P–Cl": 2.052}, "bond_order": 0.94, "relaxed_force_constant_N_per_m": 257, "ligand's_intrinsic_charge_e": -0.26}], "angles_degrees": {"Cl–P–Cl": [103], "Cl–P–H": [95]}, "centre's_charge_e": {"intrinsic": 0.51, "Bader": 1.64}, "dipole_moment_D": 1.16, "highest_filled_level_eV": -7.85, "orbital_gap_eV": 6.46, "zero_point_energy_kJ_per_mol": 32.0, "entropy_at_298_K_J_per_mol_K": 290, "strongest_harmonic_infrared_bands_[cm⁻¹,km/mol]": [[197, 1], [516, 168], [850, 9], [894, 14], [2378, 40]], "atoms_Å": "P 0.000 0.000 0.000; H 1.228 -0.640 -0.320; Cl 0.839 1.854 0.265; Cl -0.086 -0.741 1.912"}}, {"species": "PCl2", "name": "phosphorus dichloride", "formula": "Cl2P", "spin": "doublet", "⟨S²⟩_in_ωB97M-V": 0.753, "starts_relaxed": {"by the learned potential": 8, "by DFT, until clearly higher": 3}, "in_PBE0-D3(BJ)": {"bonds_to_the_centre": [{"ligand": "Cl", "count": 2, "distances_Å": {"P–Cl": 2.034}, "bond_order": 1.05, "relaxed_force_constant_N_per_m": 269, "ligand's_intrinsic_charge_e": -0.21}], "angles_degrees": {"Cl–P–Cl": [102]}, "centre's_charge_e": {"intrinsic": 0.42, "Bader": 1.13}, "centre's_intrinsic_spin_population": 0.84, "dipole_moment_D": 0.57, "highest_filled_level_eV": -6.64, "orbital_gap_eV": 3.46, "zero_point_energy_kJ_per_mol": 7.6, "entropy_at_298_K_J_per_mol_K": 287, "strongest_harmonic_infrared_bands_[cm⁻¹,km/mol]": [[207, 1], [524, 145], [534, 38]], "atoms_Å": "P 0.000 0.000 0.000; Cl -0.631 -0.293 1.912; Cl 1.690 -1.129 -0.078"}}, {"species": "H", "name": "hydrogen atom", "formula": "H", "smiles": "[H]", "spin": "doublet", "⟨S²⟩_in_ωB97M-V": 0.75}], "run_times": ["search over shapes, conformers and spins, with the learned potential OrbMol-v2, 2 runs (3 to 4 atoms): 11 to 14 s each on 4 vCPUs (AMD EPYC).", "PBE0-D3(BJ) relaxations and vibrations, in the DFT code, 3 runs (1 to 4 atoms): 4 to 45 s each on 4 vCPUs (AMD EPYC, Intel Xeon).", "single points in four functionals, with PBE0's charges and bond orders, in the DFT code, 3 runs (1 to 4 atoms): 7 to 33 s each on 4 vCPUs (AMD EPYC, Intel Xeon).", "CCSD(T) in a triple-zeta basis, and MP2 in a quadruple-zeta one, in the DFT code, 3 runs (1 to 4 atoms): 2 to 15 s each on 4 vCPUs (AMD EPYC).", "PBE0-D3(BJ) single points of the two unrelaxed fragments, in the DFT code (3 atoms): 5 s on 4 vCPUs (AMD EPYC)."]}